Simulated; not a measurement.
{"formula": "Cu2HgI4", "space_group": "P-42m", "property": "electric field gradients and quadrupole couplings", "method": {"name": "r²SCAN+rVV10", "program": "dft", "known_error": "These runs use's own PAW data, which differ from the ground state's."}, "notes": ["The gradients are for atoms at rest. Vzz is the tensor's principal value of largest size. A coupling is the size of eQVzz/h, for the isotope's tabulated quadrupole moment Q (Stone, IAEA, INDC(NDS)-0833, 2021).", "Spin–orbit coupling is left out, which can move the gradients at and beside Hg and I. In our tests it moved some heavy elements' by next to nothing, and Bi's in Bi₂Se₃ by over half.", "We haven't compared a gradient at Hg with measurement, so the known error doesn't cover it.", "The remaining notes are on the crystal's structure and ground state.", "r²SCAN binds monovalent Cu in halides too weakly against divalent Cu and the metal, by 0.3 to 0.5 eV for each Cu atom in our tests against measurement. So it makes the real CuCl, CuBr and CuI unstable, and halides with less Cu too stable.", "r²SCAN+rVV10 puts Cu's and Ag's filled d levels too high, so such a compound's gap is typically 1 to 2 eV too narrow, and can close.", "With spin–orbit coupling a gap in r²SCAN+rVV10 is usually too narrow, so it needn't be nearer the real one than the gap without."], "caution": "Some of these results are doubtful; see the notes after them.", "structure": {"cell": {"a": 6.037, "c": 6.227}, "sites": [["Cu", "2e", 0.5, 0, 0], ["Hg", "1b", 0.5, 0.5, 0.5], ["I", "4n", 0.2308, 0.2308, 0.2371]], "relaxed_in": "r²SCAN+rVV10", "starting_structure": "a calculated one from the Materials Project"}, "values": {"sites": {"Cu": {"Vzz_1e21_V_per_m2": -0.6, "asymmetry": 0.31, "isotope": "63Cu", "quadrupole_coupling_size_MHz": 3.2, "highest_NQR_line_MHz": 1.63}, "Hg": {"Vzz_1e21_V_per_m2": -1.95, "asymmetry": 0.0, "Vzz_axis": "along c", "isotope": "201Hg", "quadrupole_coupling_size_MHz": 18.2, "highest_NQR_line_MHz": 9.12}, "I": {"Vzz_1e21_V_per_m2": -31.1, "asymmetry": 0.92, "isotope": "127I", "quadrupole_coupling_size_MHz": 518, "highest_NQR_line_MHz": 139}}}, "ground_state": {"method": "r²SCAN+rVV10", "program": "dft", "energy_above_hull_meV_per_atom": 10, "magnetic_order": "none"}, "notes_on_the_results": {"notes": ["Where the asymmetry is near 1, Vzz's sign and axis say little."]}, "run_times": {"this_property": ["r²SCAN+rVV10 single point with electric field gradients (7 atoms, 180 k-points): 56 s on 4 vCPUs (Intel Xeon)."]}}